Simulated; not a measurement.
{"formula": "Ca2NiMnO6", "space_group": "P312", "property": "effective masses", "method": {"name": "r²SCAN+U without spin–orbit coupling or phonons, as the bare bands' conductivity masses, averaged over each edge's carriers at 300 K", "program": "The DFT code and BoltzTraP2 26.3.1"}, "notes": ["A carrier's mass is the harmonic mean over directions.", "The distance to the next band is the least at one k-point, among the states within 0.1 eV of the edge.", "A density-of-states mass is that of one band with both spins which would hold as many carriers.", "The moments are held in their order, which a real crystal may have lost at 300 K. Another order, even of nearly the same energy, can halve or double a heavy mass.", "These masses can depend strongly on the U, and with the same U two codes differed by a quarter in one of our tests. Real carriers in such a crystal may hop as small polarons, which are left out.", "The remaining notes are on the crystal's structure and ground state.", "In our tests on oxides, the gap in r²SCAN with a U missed measured ones by 0.5 eV on average, and was about as often too wide as too narrow.", "r²SCAN+U can choose the wrong magnetic order, or give one to a crystal that really has none."], "caution": "Some of these results are doubtful; see the notes after them.", "structure": {"cell": {"a": 5.423, "c": 4.88}, "sites": [["Ca", "1a", 0, 0, 0], ["Ca", "1d", "1/3", "2/3", 0.5], ["Ni", "1e", "2/3", "1/3", 0], ["Mn", "1f", "2/3", "1/3", 0.5], ["O", "6l", 0.4012, 0.0679, 0.2479]], "relaxed_in": "r²SCAN+U (U = 2.4 eV on Ni and 1.7 eV on Mn)", "starting_structure": "a calculated one from the Alexandria database"}, "values": {"electron_mass_mₑ": 3.6, "electron_masses_by_direction_mₑ": {"in the ab plane": 4.9, "along c": 2.3}, "electron_density_of_states_mass_mₑ": 6.6, "effective_density_of_conduction_states_at_300_K_per_cm3": 4.3e+20, "conduction_bottom_at": "L", "distance_to_the_next_conduction_band_of_its_spin_eV": 0.05, "distance_to_the_conduction_bottom_of_the_other_spin_eV": 0.06, "hole_mass_mₑ": 4.4, "hole_masses_by_direction_mₑ": {"in the ab plane": 10, "along c": 2.0}, "hole_density_of_states_mass_mₑ": 3.1, "effective_density_of_valence_states_at_300_K_per_cm3": 1.3e+20, "valence_top_at": "Γ", "distance_to_the_next_valence_band_of_its_spin_eV": 0.42, "distance_to_the_valence_top_of_the_other_spin_eV": 0.12}, "ground_state": {"method": "r²SCAN+U", "program": "dft", "energy_above_hull_meV_per_atom": 23, "magnetic_order": "ferromagnetic", "kind_of_order_is_decided_in_this_method": false}, "notes_on_the_results": {"notes": ["The gap of these bands, 1.82 eV, is well under HSE06's, 3.11, but HSE06 can overstate the gaps of such compounds, so either may be the nearer.", "The remaining notes are on the crystal's structure and ground state.", "The magnetic order is undecided, since the lowest states are too close to rank with confidence.", "The gap depends on the order: in r²SCAN+U and on the same k-points, another state, with opposed spins and no net moment, has a gap that is 0.05 eV wider."], "on_the_method": {"known_error": "We have no test on magnets or on bands as narrow as its electrons' and holes', whose masses depend strongly on the functional and the U, and whose real carriers often hop as small polarons."}}, "run_times": {"this_property": ["r²SCAN+U single point with band energies, 4 runs (10 atoms, 384 k-points, spin-polarised): from 17 s (bands at 70 k-points) to 36 s (bands at 320 k-points) on 16 vCPUs (AMD EPYC), summing to 1.9 min.", "r²SCAN+U single point with band energies (10 atoms, 384 k-points, bands at 3 k-points, spin-polarised): 37 s on 4 vCPUs (AMD EPYC).", "BoltzTraP2, band interpolation and Boltzmann transport (10 atoms, 9 bands, 319 irreducible k-points): 11 s on 4 vCPUs (AMD EPYC).", "Together these used 34 vCPU-minutes."]}}